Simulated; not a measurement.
{"formula": "Ba2ScNpS6", "space_group": "P2_1/c", "property": "magnetic ground state among collinear orders", "method": {"name": "r²SCAN+rVV10", "program": "dft", "known_error": "On compounds of Ce, Yb and the actinides in our tests, it told rightly whether a magnet has a net moment or is an antiferromagnet in 29 of 41, and gave moments to 30 of 43 that have no magnetic order."}, "notes": ["The moments are spins alone, and a site's is that within a sphere whose radius is about 0.4 of its atom's shortest bond.", "A label such as S1 counts that element's sites, in the structure's order.", "The values with spin–orbit coupling rest on a further run, with no atom moved and the spins started along c. All the others leave it out. A small change in an actinide's spin doesn't show that the coupling matters little.", "A partly filled 5f shell has several states in r²SCAN, and a calculation can end in one that is up to 0.1 eV per atom above the lowest, with another gap and another ranking of the magnetic orders.", "The moments on neptunium are the spins alone, without the orbital moment, which opposes the spin and is usually as large or larger. The real moments on neptunium, and their order, may be quite different, or they may vanish.", "r²SCAN puts the filled 5f levels of neptunium too high and the empty ones too low, so the real gap may be much wider than r²SCAN's.", "With spin–orbit coupling a gap in r²SCAN+rVV10 is usually too narrow, so it needn't be nearer the real one than the gap without."], "caution": "Some of these results are doubtful; see the notes after them.", "structure": {"cell": {"a": 7.073, "b": 7.186, "c": 12.305, "beta": 124.97}, "sites": [["Ba", "4e", 0.238, 0.0479, 0.7492], ["Sc", "2a", 0, 0, 0], ["Np", "2d", 0.5, 0, 0.5], ["S", "4e", 0.1739, 0.212, 0.4652], ["S", "4e", 0.2534, 0.7092, 0.4645], ["S", "4e", 0.3162, 0.0066, 0.2479]], "relaxed_in": "r²SCAN+rVV10", "starting_structure": "a calculated one from the Alexandria database"}, "values": {"magnetic_order": "antiferromagnetic", "kind_of_order_is_decided_in_this_method": true, "net_moment_μB_per_formula_unit": 0.0, "site_moments_μB": {"Np": [2.3, -2.3], "S1": [0.07, -0.07], "S2": [0.06, -0.06], "S3": [0.06, -0.06]}, "with_spin_orbit": {"sizes_of_spin_moments_μB": {"Np": 2.1}}, "without_it_on_the_same_k_points": {"sizes_of_spin_moments_μB": {"Np": 2.3}}, "list_of_orders": [{"order": "spins opposed in 1/3 of the Np–Np pairs at 7.11 Å, all at 7.14 Å and none at 7.15 Å", "energy_meV_per_magnetic_atom": -3.7}, {"order": "the ground state's order (spins opposed in 1/3 of the Np–Np pairs at 7.11 Å, half at 7.14 Å and all at 7.15 Å)", "energy_meV_per_magnetic_atom": -1.0}, {"order": "spins opposed in 1/3 of the Np–Np pairs at 7.11 Å, half at 7.14 Å and none at 7.15 Å", "energy_meV_per_magnetic_atom": -0.7}, {"order": "spins opposed in 2/3 of the Np–Np pairs at 7.11 Å, half at 7.14 Å and none at 7.15 Å", "energy_meV_per_magnetic_atom": -0.5}, {"order": "parallel spins", "energy_meV_per_magnetic_atom": 0}, {"order": "spins opposed in all of the Np–Np pairs at 7.11 Å, none at 7.14 Å and none at 7.15 Å", "energy_meV_per_magnetic_atom": 0.4}]}, "ground_state": {"method": "r²SCAN+rVV10", "program": "dft", "energy_above_hull_meV_per_atom": 41}, "notes_on_the_results": {"notes": ["By their coarse meshes of k-points, the list's energies can be several meV off.", "Spins are parallel out to 7.07 Å, and opposed in half of the Np–Np pairs at 7.13 Å and in all at 7.19 Å. The spins form (010) layers 3.6 Å apart, two up and two down. With its spins parallel, the net moment is 2.00 μB per formula unit, which counts the spin outside the spheres too.", "This is the lowest state found from nine collinear starts. The list's distances and energies, per Np, are from rougher runs with fewer k-points, on the structure relaxed from parallel spins. With the two compared states relaxed and with the full k-points, this state lies 5.1 meV per Np below parallel spins. The order that is lowest in the list ends 1.6 meV per Np above this one. The list leaves out further states, from −0.2 up.", "The ground state's band edges weren't searched for again with spin–orbit coupling, so its gap with that may be too wide."]}}